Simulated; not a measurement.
{"formula": "Ba12Sr3Ca", "space_group": "P4/mmm", "property": "relaxed structure and formation energy", "method": {"name": "r²SCAN", "program": "dft", "known_error": "On alloys and other crystals with few anions or none in our tests, it missed measured formation enthalpies by 0.05 eV per atom and volumes by 1.5% on average. Its competing phases and elements may have used any of our builds. Put on one zero, their energies agreed within 0.13 meV per atom in nine of ten, but about one magnetic run in fifty ended in another state."}, "notes": ["A learned potential took the relaxation's first steps, and DFT finished it. No distortion of lower symmetry was looked for, except any that an order of spins or orbitals brings, so the crystal may be unstable against one.", "The hull is built from a list of measured and predicted phases of these elements, in the same method. Most of those were relaxed by a learned potential and then loosely by DFT, which in a few left the potential's cell as it was.", "The states at the Fermi level are averaged over about 0.1 eV.", "A label such as Ba1 counts that element's sites, in the structure's order.", "The formation energy is relative to bcc Ba, fcc Sr (ferromagnetic in r²SCAN, unlike the real metal; the moments lower that metal by about 8 meV per Sr atom) and fcc Ca.", "Our list of phases has no other structure of this formula, so none was compared."], "caution": "Some of these results are doubtful; see the notes after them.", "structure": {"cell": {"a": 7.047, "c": 20.582}, "sites": [["Ba", "1a", 0, 0, 0], ["Ba", "1b", 0, 0, 0.5], ["Ba", "2g", 0, 0, 0.252], ["Ba", "4i", 0, 0.5, 0.1262], ["Ba", "4i", 0, 0.5, 0.3789], ["Sr", "1c", 0.5, 0.5, 0], ["Sr", "2h", 0.5, 0.5, 0.2526], ["Ca", "1d", 0.5, 0.5, 0.5]], "relaxed_in": "r²SCAN", "before_relaxation": {"source": "a calculated one from the Alexandria database", "space_group": "P4/mmm", "cell": {"a": 6.959, "c": 19.797}, "sites": [["Ba", "1a", 0, 0, 0], ["Ba", "1b", 0, 0, 0.5], ["Ba", "2g", 0, 0, 0.2523], ["Ba", "4i", 0, 0.5, 0.1261], ["Ba", "4i", 0, 0.5, 0.3795], ["Sr", "1c", 0.5, 0.5, 0], ["Sr", "2h", 0.5, 0.5, 0.2523], ["Ca", "1d", 0.5, 0.5, 0.5]]}}, "values": {"formation_energy_eV_per_atom": -0.009, "energy_above_hull_meV_per_atom": 11, "cohesive_energy_eV_per_atom": 2.0, "band_gap_eV": 0.0, "states_at_fermi_level_per_eV_per_atom": 0.84, "unenhanced_sommerfeld_coefficient_mJ_per_K2_per_mol_of_atoms": 1.99, "density_g_per_cm3": 3.17, "volume_Å3_per_atom": 63.88, "magnetic_order": "ferromagnetic", "kind_of_order_is_decided_in_this_method": false, "net_moment_μB_per_formula_unit": 0.82, "dimensions_of_bonding": 3, "is_polar": false, "nearest_neighbours_Å": {"Ba–Ba": 4.32, "Ba–Ca": 4.32, "Ba–Sr": 4.38}, "neighbours": {"Ba1": "8 Ba at 4.38 Å and 4 Sr at 4.98 Å", "Ba2": "10 Ba (8 at 4.32 and 2 at 5.10 Å) and 4 Ca at 4.98 Å", "Ba3": "10 Ba (8 at 4.37 to 4.39 and 2 at 5.10 to 5.19 Å) and 4 Sr at 4.98 Å", "Ba4": "8 Ba (2 at 4.37, 2 at 4.38 and 4 at 4.98 Å) and 4 Sr at 4.38 Å", "Ba5": "9 Ba (4 at 4.32 to 4.39 and 5 at 4.98 to 4.99 Å), 2 Ca at 4.32 Å and 2 Sr at 4.38 Å", "Sr1 and Sr2": "12 Ba (8 at 4.38 and 4 at 4.98 Å)", "Ca": "8 Ba at 4.32 Å [cube]"}, "lowest_mixture_of_other_formulas": [{"formula": "Ba13Sr2", "space_group": "P-1", "share_of_atoms": 0.86, "formation_energy_eV_per_atom": -0.022, "structure_is_from": "Alexandria"}, {"formula": "BaSr17", "space_group": "C2/m", "share_of_atoms": 0.077, "formation_energy_eV_per_atom": -0.006, "structure_is_by_analogy": true}, {"formula": "Ca", "share_of_atoms": 0.062}], "energy_above_that_mixture_meV_per_atom": 11}, "notes_on_the_results": {"notes": ["The relaxed crystal is itself among the listed phases, one from Alexandria.", "The magnetic order is undecided, since no order with opposed spins was tried. DFT often gives a metal weak moments that the real one lacks, so this one's may not be real."]}, "run_times": {"relaxation_and_ground_state": ["The learned potential PET-MAD, first guess at the structure, which DFT may not use (16 atoms): 18 s on 4 vCPUs (AMD EPYC).", "r²SCAN single point, 4 runs (16 atoms): from 22 s (32 k-points, light settings) to 3.0 min (16 k-points, spin-polarised) on 4 vCPUs (AMD EPYC), summing to 8.0 min.", "r²SCAN relaxation, 5 runs (16 atoms): from 20 s (36 k-points, 6 steps) to 2.4 min (256 k-points, spin-polarised, 2 steps) on 16 vCPUs (AMD EPYC), summing to 5.6 min.", "r²SCAN single point with band energies (16 atoms, 256 k-points, bands at 42 k-points, spin-polarised): 2.5 min on 16 vCPUs (AMD EPYC).", "Together these used 2.7 vCPU-hours."]}}